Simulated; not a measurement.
{"formula": "WMoS4", "space_group": "P-6m2", "property": "point defect", "of": {"defect": "W vacancy"}, "method": {"name": "r²SCAN+rVV10 supercell at one k-point, searched from several starting structures in PBEsol, corrected for its size, and set against HSE06's band edges", "program": "VASP 6.6.1, with our DFT code for the band edges and the permittivity, and pydefect 0.10.1 for the correction", "known_error": "This sort of defect wasn't checked systematically, but donors' levels deeper than 0.1 eV were 0.4 eV from measured ones on average, and anion vacancies' 0.6 eV; formation energies were 0.5 eV off for Schottky and Frenkel pairs, nearly all in halides, and a like calculation of neutral oxygen vacancies was 0.8 eV off."}, "notes": ["Charges from +2 to −4 were calculated, in a supercell of 54 atoms whose images lie 9.5 Å apart. There, at one mean-value k-point, away from Γ, VASP relaxed 46 defect structures with PBEsol, and then, with r²SCAN+rVV10, the best at each charge that the defect held. A relaxation stops, often at its first step in the second functional, once it is predicted to gain under 4 meV more in the first or 8 meV in the second, and that gain is counted. One that runs out of steps may have up to 50 meV left. The size correction (after Kumagai and Oba) uses a static permittivity of 5.6 to 14.1 by axis.", "At a charge of −2 or above, the vacancy's holes can bond the anions around it in many ways. So further starting structures brought those anions together, or moved one towards the empty site. The most promising new structures, if any, were also relaxed in r²SCAN+rVV10, and count where it finds them clearly lower. A still lower one isn't ruled out."], "caution": "Some of these results are doubtful; see the notes after them.", "values": {"host_band_gap_eV": 1.37, "stable_charges": [0, -1, -2], "transition_levels": [{"charges": "0/-1", "above_valence_band_eV": 0.43, "below_conduction_band_eV": 0.94}, {"charges": "-1/-2", "above_valence_band_eV": 1.02, "below_conduction_band_eV": 0.35}], "formation_energy_with_fermi_level_at_valence_band_top_eV": {"+2": 5.06, "+1": 4.16, "0": 4.08, "-1": 4.51, "-2": 5.53, "-3": 6.98, "-4": 8.86}, "formation_energy_with_fermi_level_in_mid_gap_eV": 3.83, "growth_for_these_energies": {"favours_the_defect": "most", "chemical_potentials_from_elements_at_0_K_eV": {"W": -2.75}, "in_equilibrium_with": ["elemental S", "solid MoS₂ from the Materials Project"]}, "opposite_growth": {"chemical_potentials_from_elements_at_0_K_eV": {"W": 0.0}, "in_equilibrium_with": ["elemental W"], "adds_to_formation_energy_eV": 2.75}, "unpaired_electrons": {"0": 0, "-1": 1, "-2": 2}, "capture_of_a_carrier": {"charge_before": 0, "captures": "electron", "zero_phonon_line_eV": 0.94, "relaxation_energy_eV": 0.06, "mean_phonon_energy_meV": null, "huang_rhys_factor": null, "classical_barrier_to_nonradiative_capture_eV": null, "emission_peak_if_radiative_eV": 0.88, "emission_width_at_300_K_eV": 0.13}}, "structure": {"cell": {"a": 3.171, "c": 12.464}, "sites": [["W", "1a", 0, 0, 0], ["Mo", "1d", "1/3", "2/3", 0.5], ["S", "2g", 0, 0, 0.3751], ["S", "2h", "1/3", "2/3", 0.1253]], "relaxed_in": "r²SCAN+rVV10", "starting_structure": "a calculated one from the Alexandria database"}, "ground_state": {"method": "r²SCAN+rVV10", "program": "our DFT code", "energy_above_hull_meV_per_atom": 0, "magnetic_order": "none"}, "notes_on_the_results": {"notes": ["Aligned by the mean electrostatic potential, HSE06's valence-band top lies 0.25 eV below r²SCAN+rVV10's, and its conduction-band bottom 0.09 eV above r²SCAN+rVV10's, whose gap is 1.02 eV with the supercell's settings. These values leave out spin–orbit coupling, which narrows the ground state's gap by 0.02 eV. Unless it is said below, a deep level stays put while those edges move, so its depth changes by that edge's shift.", "No positive state was found to be stable in the gap (though the crossing (+1/0) lies only 0.08 eV inside the valence band).", "At a charge of −2, with two unpaired electrons and 77% of the atoms' spin on six W, its 6 nearest S (at first 2.41 Å away) move by under 0.05 Å on average. At a charge of −1, with one unpaired electron and 73% of the atoms' spin on four W, its 6 nearest S (at first 2.41 Å away) move by under 0.05 Å on average. At a charge of 0, its 6 nearest S (at first 2.41 Å away) move about 0.05 Å outwards.", "At a charge of 0 the defect can capture an electron from the conduction-band bottom, which frees 0.94 eV. The atoms then move, by 1.5 amu^½ Å in mass-weighted distance, and give 0.06 eV to phonons, so the emission peaks at 0.88 eV. They relax too little within the cell for the phonons' energy to be told from noise, but by a classical estimate the band is 0.13 eV wide at half its height at 300 K. As it came, that energy is 30 meV, for a Huang–Rhys factor of 1.9, which is only for information. The two states' parabolas cross 3.4 eV up, which is the classical barrier to capture without light. Any error in HSE06's gap passes into these energies. With so little relaxation the barrier can't be told from noise either. In our tests in GaN, this method's emission peaks were 0.15 to 0.9 eV too low.", "At a charge of +2 and −4, where it isn't stable, the last carriers may be the band's own, which only so small a cell holds near the defect. The size correction reaches 2.5 eV, so the energy at a charge of −3 and −4 is less sure. Each charge's spin was chosen at a k-point that splits degenerate levels, and in PBEsol unless another came close there, so a higher one may be the true one.", "The remaining notes are on the crystal's structure and ground state.", "The crystal's relaxation began in space group P3m1 with 6 atoms in the primitive cell, and ended within 0.03 Å of the higher symmetry of space group P-6m2.", "At its size, the gap in r²SCAN+rVV10 is typically 20 to 40% too narrow, by our tests, and can be under half the real one."]}, "run_times": {"this_property": ["Our DFT code, r²SCAN single point, 2 runs (6 atoms): 5 s (98 k-points) and 8 s (432 k-points) on 4 vCPUs (AMD EPYC).", "Our DFT code, r²SCAN single point with band energies, 3 runs (6 atoms, 225 k-points): from 5 s (bands at 17 k-points) to 13 s (bands at 179 k-points) on 4 vCPUs (AMD EPYC), summing to 24 s.", "Our DFT code, HSE06 single point with band energies (6 atoms, 225 k-points, bands at 1 k-point): 37 s on 16 vCPUs (AMD EPYC).", "Our DFT code, HSE06 single point (6 atoms, 225 k-points): 27 s on 16 vCPUs (AMD EPYC).", "Our DFT code, r²SCAN DFPT Γ-point phonons, permittivity and Born charges with their ground state (6 atoms, 225 k-points, 4,704-point non-uniform k-mesh for the field's response in a reduced basis): 7.6 min on 16 vCPUs (AMD EPYC).", "pydefect, finite-size charge corrections, 45 runs: 2 to 3 s each on 4 vCPUs (AMD EPYC), summing to 2.0 min.", "Its runs, timed or not, include those on the perfect crystal, and any on an element, but not those behind its hull of competing phases."]}}